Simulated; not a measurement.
{"formula": "CoSb3", "space_group": "Im-3", "property": "the paramagnet's gap, local moments and mass enhancement, from its d electrons' repulsion", "method": {"name": "DFT+DMFT, starting from the crystal as relaxed in r²SCAN", "program": "w2dynamics 1.1.5; Quantum ESPRESSO 7.5; TRIQS 4.0.2", "settings": {"double_counting": "fixed", "bands": "pbesol", "kelvin": 600, "anion_u": true}, "run_in": "PBEsol+DMFT at 600 K with a fixed double counting", "by_quantity": ["band gap: PBEsol+DMFT at 600 K with a fixed double counting, paramagnetic"], "in_general": "Dynamical mean-field theory solves open d shells' density–density repulsion by quantum Monte Carlo, without magnetic order, spin–orbit coupling or correlations between atoms. It starts from DFT, with a fixed U lowering anions' p levels. U is from linear response (±0.5 eV), and J 70% of the atom's. Gaps are mostly within 1 eV of measurement (Fe₂O₃'s is nearly doubled), γ within about threefold. Some Mott insulators stay metallic. This calculation starts from PBEsol's bands. In our tests its gaps on r²SCAN's and PBEsol's bands differed by up to about 0.8 eV, either way. On r²SCAN's its γ was lower in 9 of 10 metals, typically by 15%, and so further below measurement in 8. On r²SCAN's bands over a third of the high-spin oxides of Mn, Fe and Co didn't settle, and so got no values. On PBEsol's, the fluoride MnF₂'s gap is 2 to 4 eV too narrow. Quantum ESPRESSO gives the bands and U. TRIQS gives the orbitals and lattice sums, and w2dynamics the Monte Carlo, which TRIQS repeats. Our own scripts run the loop, fit the self-energy, and derive gaps, masses and γ.", "caveats": ["A broad band may give none, though it holds many states. The gap is found from a self-energy that is continued from imaginary frequencies, so gaps that differ by under about 0.4 eV may differ only by noise.", "Hund's coupling, the double counting and the use of a U on anions were chosen here to suit measured gaps, masses and heat capacities, perhaps including this crystal's."]}, "notes": ["DFT+DMFT of the paramagnet at 600 K, by w2dynamics and TRIQS on Quantum ESPRESSO's PBEsol bands without spin. The p levels are lowered by a fixed U, from linear response in other compounds: 2 eV on Sb. The d shells have U from linear response and J at 70% of the free atom's: 7.6 and 0.88 eV for Co. The double counting is fixed at the bands' own d counts, which holds the shells near those, in place of the density's feedback."], "structure": {"cell": {"a": 9.056}, "sites": [["Co", "8c", 0.25, 0.25, 0.25], ["Sb", "24g", 0, 0.1586, 0.334]], "relaxed_in": "r²SCAN", "starting_structure": "a measured one from the Crystallography Open Database"}, "values": {"paramagnet's_state_by_DMFT_(insulator_semimetal_bad_metal_damped_metal_or_Fermi_liquid)": "insulator", "paramagnet's_gap_by_DMFT_in_eV": 0.2, "magnetic_ions'_share_of_the_states_at_the_poorer_edge_of_the_gap_by_DMFT_taken_as_0_if_there_is_no_gap_or_a_wide_band_sets_it_in_%": 0, "mass_enhancement_by_DMFT": null, "electronic_heat_capacity_coefficient_γ_by_DMFT_per_formula_unit_in_mJ/(mol_K²)": null, "paramagnet's_largest_lasting_local_moment_along_one_axis_by_DMFT_in_μB": 0, "largest_instantaneous_local_moment_along_one_axis_by_DMFT_in_μB": 1.32}, "notes_on_the_results": {"notes": ["The paramagnet is an insulator, with a gap of 0.2 eV, where the bands have a gap of 0.3 eV. In their nearest 0.5 eV, the main bodies of states are 48% Co d on the filled side and 39% Co d on the empty one. They begin 0.4 eV further apart than the gap's edges, so the few states that set it may be of another kind.", "Co's d shell holds 8.17 electrons with its share of the bonds (8.13 in the bands), and that number fluctuates by ±0.74. Electrons in each orbital: eg 1.35 × 2; t₂g 1.82 × 2; t₂g 1.81.", "Co's moment is 1.32 μB at any instant, as a root mean square along one axis, and 0.00 μB of that lasts rather than being screened. Its d states peak at about −1.1 and +0.6 eV from the middle of the gap. Peaks that lie over 1 eV away are rough, and may merge. A broad band may give none, though it holds many states. The gap is found from a self-energy that is continued from imaginary frequencies, so gaps that differ by under about 0.4 eV may differ only by noise."], "on_the_method": {"caveats": ["In their nearest 0.5 eV, the main bodies of states are 48% Co d on the filled side and 39% Co d on the empty one. They begin 0.4 eV further apart than the gap's edges, so the few states that set it may be of another kind."]}}, "run_times": {"this_calculation": ["Quantum ESPRESSO, DFPT@PBEsol linear-response Hubbard U with its ground state (16 atoms, 1 perturbed atom, coarse k- and q-meshes): 2.7 min on 16 vCPUs (Intel Xeon)."]}}